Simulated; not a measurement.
{"formula": "YSiF7", "space_group": "P2_1", "property": "shifts of the vibrations at Γ with pressure", "method": {"name": "harmonic modes at Γ, from force constants by perturbation theory in r²SCAN, in cells with 2% less and more volume, with the shape and atoms relaxed", "program": "The DFT code, with our own scripts for the modes and their slopes", "known_error": "In our tests on 14 insulators without moments, half of 62 measured slopes, all under 10 cm⁻¹ per GPa, were met within 0.4, and nine in ten within 1.1."}, "notes": ["A Grüneisen parameter is −d ln ν/d ln V, and a slope is that times the frequency over the bulk modulus, both at zero pressure and 0 K.", "Under 50 cm⁻¹ neither a Grüneisen parameter nor a slope counts as a value, since a small error in the forces can change them much.", "In our tests, two codes' Grüneisen parameters differed by up to 0.15 for lines above 170 cm⁻¹, and mostly by up to 0.4 for those from 90 to 150, and none under 90 was compared. For a line near 90 cm⁻¹ that pressure softens fast, they were −5.9 and −4.4.", "Polar modes are taken at their transverse frequencies.", "The cell's angles change too, so the axes' changes needn't add up to the volume's.", "The remaining notes are on the crystal's structure and ground state.", "The gap of a halide in r²SCAN is typically 25 to 35% too narrow, by our tests."], "caution": "Some of these results are doubtful; see the notes after them.", "structure": {"cell": {"a": 5.729, "b": 5.166, "c": 7.67, "beta": 101.69}, "sites": [["Y", "2a", 0.1661, 0, 0.1877], ["Si", "2a", 0.3053, 0.0175, 0.7191], ["F", "2a", 0.0842, 0.7999, 0.7123], ["F", "2a", 0.105, 0.263, 0.7017], ["F", "2a", 0.0969, 0.6333, 0.0365], ["F", "2a", 0.2646, 0.0054, 0.4958], ["F", "2a", 0.3514, 0.0349, 0.9439], ["F", "2a", 0.485, 0.281, 0.2628], ["F", "2a", 0.48, 0.7413, 0.2801]], "relaxed_in": "r²SCAN", "starting_structure": "a guess, made by putting other elements into another crystal's structure, and relaxing or resizing it with learned potentials"}, "values": {"highest_mode_slope_cm-1_per_GPa": 5.2, "highest_mode_gruneisen_parameter": 0.47, "least_gruneisen_parameter_of_modes_from_50_cm-1": null, "modes": [{"frequency_cm-1": 47, "symmetry": "A", "allowed_in": "Raman and infrared", "gruneisen_parameter": null, "slope_cm-1_per_GPa": null, "kinetic_energy_and_motion": "F 98%; turns SiF₆ groups"}, {"frequency_cm-1": 52, "symmetry": "B", "allowed_in": "Raman and infrared", "gruneisen_parameter": null, "slope_cm-1_per_GPa": null, "kinetic_energy_and_motion": "F 99%; turns SiF₆ groups"}, {"frequency_cm-1": 95, "symmetry": "B", "allowed_in": "Raman and infrared", "gruneisen_parameter": -4.0, "slope_cm-1_per_GPa": -5.6, "kinetic_energy_and_motion": "F 95%; turns SiF₆ groups"}, {"frequency_cm-1": 109, "symmetry": "A", "allowed_in": "Raman and infrared", "gruneisen_parameter": 2.9, "slope_cm-1_per_GPa": 4.7, "kinetic_energy_and_motion": "F 46%, Y 43%"}, {"frequency_cm-1": 110, "symmetry": "B", "allowed_in": "Raman and infrared", "gruneisen_parameter": -0.3, "slope_cm-1_per_GPa": -0.4, "kinetic_energy_and_motion": "F 67%, Y 19%; shifts SiF₆ groups"}, {"frequency_cm-1": 120, "symmetry": "A", "allowed_in": "Raman and infrared", "gruneisen_parameter": -1.9, "slope_cm-1_per_GPa": -3.4, "kinetic_energy_and_motion": "F 94%; turns SiF₆ groups"}, {"frequency_cm-1": 148, "symmetry": "A", "allowed_in": "Raman and infrared", "gruneisen_parameter": 2.1, "slope_cm-1_per_GPa": 4.6, "kinetic_energy_and_motion": "F 74%, Y 24%"}, {"frequency_cm-1": 159, "symmetry": "A", "allowed_in": "Raman and infrared", "gruneisen_parameter": 0.1, "slope_cm-1_per_GPa": 0.3, "kinetic_energy_and_motion": "F 92%; turns SiF₆ groups"}, {"frequency_cm-1": 180, "symmetry": "B", "allowed_in": "Raman and infrared", "gruneisen_parameter": 0.8, "slope_cm-1_per_GPa": 2.1, "kinetic_energy_and_motion": "F 81%, Y 19%; turns SiF₆ groups"}, {"frequency_cm-1": 180, "symmetry": "A", "allowed_in": "Raman and infrared", "gruneisen_parameter": 0.62, "slope_cm-1_per_GPa": 1.7, "kinetic_energy_and_motion": "Y 52%, F 42%"}, {"frequency_cm-1": 186, "symmetry": "B", "allowed_in": "Raman and infrared", "gruneisen_parameter": 1.07, "slope_cm-1_per_GPa": 3.0, "kinetic_energy_and_motion": "F 52%, Y 47%"}, {"frequency_cm-1": 188, "symmetry": "A", "allowed_in": "Raman and infrared", "gruneisen_parameter": 1.69, "slope_cm-1_per_GPa": 4.7, "kinetic_energy_and_motion": "F 75%; shifts SiF₆ groups"}, {"frequency_cm-1": 194, "symmetry": "B", "allowed_in": "Raman and infrared", "gruneisen_parameter": 1.8, "slope_cm-1_per_GPa": 5.2, "kinetic_energy_and_motion": "F 50%, Y 46%"}, {"frequency_cm-1": 204, "symmetry": "A", "allowed_in": "Raman and infrared", "gruneisen_parameter": 1.97, "slope_cm-1_per_GPa": 6.0, "kinetic_energy_and_motion": "F 54%, Y 44%"}, {"frequency_cm-1": 214, "symmetry": "B", "allowed_in": "Raman and infrared", "gruneisen_parameter": 2.02, "slope_cm-1_per_GPa": 6.5, "kinetic_energy_and_motion": "F 51%, Y 48%; stretches Y–F"}, {"frequency_cm-1": 220, "symmetry": "A", "allowed_in": "Raman and infrared", "gruneisen_parameter": 0.71, "slope_cm-1_per_GPa": 2.3, "kinetic_energy_and_motion": "F 95%"}, {"frequency_cm-1": 247, "symmetry": "B", "allowed_in": "Raman and infrared", "gruneisen_parameter": -0.1, "slope_cm-1_per_GPa": -0.3, "kinetic_energy_and_motion": "F 92%"}, {"frequency_cm-1": 250, "symmetry": "A", "allowed_in": "Raman and infrared", "gruneisen_parameter": -0.3, "slope_cm-1_per_GPa": -1.1, "kinetic_energy_and_motion": "F 96%; bends SiF₆ groups"}, {"frequency_cm-1": 259, "symmetry": "B", "allowed_in": "Raman and infrared", "gruneisen_parameter": 0.07, "slope_cm-1_per_GPa": 0.3, "kinetic_energy_and_motion": "F 96%; bends SiF₆ groups"}, {"frequency_cm-1": 262, "symmetry": "A", "allowed_in": "Raman and infrared", "gruneisen_parameter": 0.47, "slope_cm-1_per_GPa": 1.8, "kinetic_energy_and_motion": "F 50%, Y 50%; stretches Y–F"}, {"frequency_cm-1": 278, "symmetry": "B", "allowed_in": "Raman and infrared", "gruneisen_parameter": 0.54, "slope_cm-1_per_GPa": 2.2, "kinetic_energy_and_motion": "F 89%; bends SiF₆ groups"}, {"frequency_cm-1": 281, "symmetry": "B", "allowed_in": "Raman and infrared", "gruneisen_parameter": 0.44, "slope_cm-1_per_GPa": 1.8, "kinetic_energy_and_motion": "F 96%; bends SiF₆ groups"}, {"frequency_cm-1": 284, "symmetry": "A", "allowed_in": "Raman and infrared", "gruneisen_parameter": 0.37, "slope_cm-1_per_GPa": 1.6, "kinetic_energy_and_motion": "F 97%; bends SiF₆ groups"}, {"frequency_cm-1": 300, "symmetry": "A", "allowed_in": "Raman and infrared", "gruneisen_parameter": 0.26, "slope_cm-1_per_GPa": 1.2, "kinetic_energy_and_motion": "F 96%; bends SiF₆ groups"}, {"frequency_cm-1": 306, "symmetry": "B", "allowed_in": "Raman and infrared", "gruneisen_parameter": 0.69, "slope_cm-1_per_GPa": 3.1, "kinetic_energy_and_motion": "F 96%"}, {"frequency_cm-1": 373, "symmetry": "A", "allowed_in": "Raman and infrared", "gruneisen_parameter": 0.25, "slope_cm-1_per_GPa": 1.4, "kinetic_energy_and_motion": "F 98%; bends SiF₆ groups"}, {"frequency_cm-1": 379, "symmetry": "A", "allowed_in": "Raman and infrared", "gruneisen_parameter": -0.03, "slope_cm-1_per_GPa": -0.2, "kinetic_energy_and_motion": "F 98%; bends SiF₆ groups"}, {"frequency_cm-1": 385, "symmetry": "B", "allowed_in": "Raman and infrared", "gruneisen_parameter": 0.43, "slope_cm-1_per_GPa": 2.5, "kinetic_energy_and_motion": "F 99%; bends SiF₆ groups"}, {"frequency_cm-1": 395, "symmetry": "B", "allowed_in": "Raman and infrared", "gruneisen_parameter": 0.22, "slope_cm-1_per_GPa": 1.3, "kinetic_energy_and_motion": "F 99%; bends SiF₆ groups"}, {"frequency_cm-1": 405, "symmetry": "B", "allowed_in": "Raman and infrared", "gruneisen_parameter": 0.22, "slope_cm-1_per_GPa": 1.4, "kinetic_energy_and_motion": "F 99%; bends SiF₆ groups"}, {"frequency_cm-1": 406, "symmetry": "A", "allowed_in": "Raman and infrared", "gruneisen_parameter": 0.36, "slope_cm-1_per_GPa": 2.2, "kinetic_energy_and_motion": "F 98%; bends SiF₆ groups"}, {"frequency_cm-1": 421, "symmetry": "A", "allowed_in": "Raman and infrared", "gruneisen_parameter": 0.48, "slope_cm-1_per_GPa": 3.0, "kinetic_energy_and_motion": "F 97%; bends SiF₆ groups"}, {"frequency_cm-1": 435, "symmetry": "B", "allowed_in": "Raman and infrared", "gruneisen_parameter": 0.16, "slope_cm-1_per_GPa": 1.0, "kinetic_energy_and_motion": "F 93%; stretches Y–F"}, {"frequency_cm-1": 470, "symmetry": "A", "allowed_in": "Raman and infrared", "gruneisen_parameter": 1.13, "slope_cm-1_per_GPa": 7.9, "kinetic_energy_and_motion": "F 97%; stretches Si–F antisymmetrically"}, {"frequency_cm-1": 481, "symmetry": "B", "allowed_in": "Raman and infrared", "gruneisen_parameter": 1.05, "slope_cm-1_per_GPa": 7.5, "kinetic_energy_and_motion": "F 90%; stretches Si–F antisymmetrically"}, {"frequency_cm-1": 484, "symmetry": "A", "allowed_in": "Raman and infrared", "gruneisen_parameter": 1.0, "slope_cm-1_per_GPa": 7.2, "kinetic_energy_and_motion": "F 88%; stretches Si–F antisymmetrically"}, {"frequency_cm-1": 488, "symmetry": "B", "allowed_in": "Raman and infrared", "gruneisen_parameter": 0.56, "slope_cm-1_per_GPa": 4.1, "kinetic_energy_and_motion": "F 74%, Si 22%; bends SiF₆ groups"}, {"frequency_cm-1": 489, "symmetry": "A", "allowed_in": "Raman and infrared", "gruneisen_parameter": 0.56, "slope_cm-1_per_GPa": 4.1, "kinetic_energy_and_motion": "F 77%, Si 20%; bends SiF₆ groups"}, {"frequency_cm-1": 493, "symmetry": "B", "allowed_in": "Raman and infrared", "gruneisen_parameter": 0.43, "slope_cm-1_per_GPa": 3.2, "kinetic_energy_and_motion": "F 75%, Si 23%; bends SiF₆ groups"}, {"frequency_cm-1": 502, "symmetry": "B", "allowed_in": "Raman and infrared", "gruneisen_parameter": 0.59, "slope_cm-1_per_GPa": 4.4, "kinetic_energy_and_motion": "F 75%, Si 22%; bends SiF₆ groups"}, {"frequency_cm-1": 503, "symmetry": "A", "allowed_in": "Raman and infrared", "gruneisen_parameter": 0.67, "slope_cm-1_per_GPa": 5.0, "kinetic_energy_and_motion": "F 80%, Si 16%; bends SiF₆ groups"}, {"frequency_cm-1": 510, "symmetry": "A", "allowed_in": "Raman and infrared", "gruneisen_parameter": 0.57, "slope_cm-1_per_GPa": 4.3, "kinetic_energy_and_motion": "F 79%, Si 17%; bends SiF₆ groups"}, {"frequency_cm-1": 591, "symmetry": "B", "allowed_in": "Raman and infrared", "gruneisen_parameter": 0.45, "slope_cm-1_per_GPa": 4.0, "kinetic_energy_and_motion": "F 97%; stretches Si–F antisymmetrically"}, {"frequency_cm-1": 684, "symmetry": "A", "allowed_in": "Raman and infrared", "gruneisen_parameter": 0.99, "slope_cm-1_per_GPa": 10.1, "kinetic_energy_and_motion": "Si 54%, F 46%; stretches Si–F antisymmetrically"}, {"frequency_cm-1": 685, "symmetry": "B", "allowed_in": "Raman and infrared", "gruneisen_parameter": 0.91, "slope_cm-1_per_GPa": 9.3, "kinetic_energy_and_motion": "F 50%, Si 50%; stretches Si–F antisymmetrically"}, {"frequency_cm-1": 701, "symmetry": "B", "allowed_in": "Raman and infrared", "gruneisen_parameter": 0.73, "slope_cm-1_per_GPa": 7.7, "kinetic_energy_and_motion": "F 86%; stretches Si–F"}, {"frequency_cm-1": 713, "symmetry": "A", "allowed_in": "Raman and infrared", "gruneisen_parameter": 0.65, "slope_cm-1_per_GPa": 6.9, "kinetic_energy_and_motion": "F 75%, Si 24%; stretches Si–F"}, {"frequency_cm-1": 718, "symmetry": "B", "allowed_in": "Raman and infrared", "gruneisen_parameter": 0.6, "slope_cm-1_per_GPa": 6.4, "kinetic_energy_and_motion": "Si 54%, F 45%; stretches Si–F antisymmetrically"}, {"frequency_cm-1": 726, "symmetry": "B", "allowed_in": "Raman and infrared", "gruneisen_parameter": 0.9, "slope_cm-1_per_GPa": 9.7, "kinetic_energy_and_motion": "Si 50%, F 50%; stretches Si–F antisymmetrically"}, {"frequency_cm-1": 731, "symmetry": "A", "allowed_in": "Raman and infrared", "gruneisen_parameter": 0.94, "slope_cm-1_per_GPa": 10.3, "kinetic_energy_and_motion": "F 59%, Si 41%; stretches Si–F antisymmetrically"}, {"frequency_cm-1": 744, "symmetry": "A", "allowed_in": "Raman and infrared", "gruneisen_parameter": 0.47, "slope_cm-1_per_GPa": 5.2, "kinetic_energy_and_motion": "Si 58%, F 41%; stretches Si–F antisymmetrically"}], "bulk_modulus_GPa": 67, "percent_change_of_axes_for_1_percent_of_volume": {"a": 0.06, "b": 0.68, "c": 0.3}}, "ground_state": {"method": "r²SCAN", "program": "dft", "energy_above_hull_meV_per_atom": 10, "magnetic_order": "none"}, "notes_on_the_results": {"notes": ["The lines at 47 and 52 cm⁻¹ move too unevenly on the two sides to have a single slope. Squeezing and stretching give Grüneisen parameters of −2.15 and −9.68 at 47 cm⁻¹; 2.81 and −5.10 at 52 cm⁻¹. Any other figure for such a line is the mean of the two sides', and counts as no value.", "A separate calculation of its harmonic spectrum, by frozen waves, found no imaginary mode at its own wavevectors.", "The remaining notes are on the crystal's structure and ground state.", "The crystal lies 10 meV per atom above another structure of this formula, one built by analogy with a form of YPtF₇, in space group P2_1/c."]}, "run_times": {"this_property": ["r²SCAN relaxation in a fixed cell, 9 runs (18 atoms, 180 k-points): from 21 s (2 steps) to 42 s (6 steps) on 16 vCPUs, summing to 4.4 min.", "r²SCAN DFPT Γ-point phonons with their ground state, 3 runs (18 atoms, 48 k-points): 44 to 46 s each on 16 vCPUs (Intel Xeon), summing to 2.2 min.", "Together these used 1.8 vCPU-hours."]}}